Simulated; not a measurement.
{"formula": "BaCu2CrS4", "space_group": "I222", "property": "effective masses", "method": {"name": "r²SCAN without spin–orbit coupling or phonons, as the bare bands' conductivity masses, averaged over each edge's carriers at 300 K", "program": "The DFT code and BoltzTraP2 26.3.1"}, "notes": ["A carrier's mass is the harmonic mean over directions.", "The distance to the next band is the least at one k-point, among the states within 0.1 eV of the edge.", "The moments are held in their order, which a real crystal may have lost at 300 K. Another order, even of nearly the same energy, can halve or double a heavy mass.", "The remaining notes are on the crystal's structure and ground state.", "r²SCAN can choose the wrong magnetic order, or give one to a crystal that really has none."], "caution": "Some of these results are doubtful; see the notes after them.", "values": {"electron_mass_mₑ": 13, "electron_masses_by_direction_mₑ": {"along b": 8.5, "along a": 15, "along c": 25}, "electron_density_of_states_mass_mₑ": 16, "effective_density_of_conduction_states_at_300_K_per_cm3": 1.6e+21, "distance_to_the_next_conduction_band_of_its_spin_eV": 0.01, "hole_mass_mₑ": 0.9, "hole_masses_by_direction_mₑ": {"along b": 0.68, "along c": 0.8, "along a": 1.7}, "hole_density_of_states_mass_mₑ": 0.93, "effective_density_of_valence_states_at_300_K_per_cm3": 2.3e+19, "distance_to_the_next_valence_band_of_its_spin_eV": 0.43}, "structure": {"cell": {"a": 6.002, "b": 7.379, "c": 8.155}, "sites": [["Ba", "2a", 0, 0, 0], ["Cu", "4j", 0, 0.5, 0.153], ["Cr", "2c", 0, 0, 0.5], ["S", "8k", 0.2066, 0.1713, 0.3378]], "relaxed_in": "r²SCAN", "starting_structure": "a calculated one from the Alexandria database"}, "ground_state": {"method": "r²SCAN", "program": "dft", "energy_above_hull_meV_per_atom": 123, "magnetic_order": "antiferromagnetic"}, "notes_on_the_results": {"notes": ["The gap of these bands, 0.66 eV, is well under HSE06's, 1.21, but HSE06 can overstate the gaps of such compounds, so either may be the nearer.", "The magnetic cell is twice as large as the crystal's primitive cell. That folds the bands, so the next band can be the same one, brought from another wavevector.", "The remaining notes are on the crystal's structure and ground state.", "Without a U, the gap in r²SCAN of a compound with moments on an open d shell can be several times too narrow."], "on_the_method": {"known_error": "We have no test on magnets or on bands as narrow as its electrons', whose masses depend strongly on the functional, and whose real carriers often hop as small polarons."}}, "run_times": {"this_property": ["r²SCAN single point with band energies, 6 runs (16 atoms, 108 k-points, spin-polarised): from 24 s (bands at 1 k-point) to 2.5 min (bands at 320 k-points) on 16 vCPUs (AMD EPYC), summing to 7.6 min.", "BoltzTraP2, band interpolation and Boltzmann transport (16 atoms, 10 bands, 476 irreducible k-points): 6 s on 4 vCPUs (Intel Xeon).", "Together these used 2.0 vCPU-hours."]}}